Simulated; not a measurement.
{"formula": "Gd2CoPo2O6(SO4)2", "space_group": "P-1", "property": "magnetic ground state among collinear orders", "method": {"name": "r²SCAN+U (U = 2.3 eV on Co)", "program": "dft", "known_error": "On oxides and halides with a U in our tests, it told rightly whether a magnet has a net moment or is an antiferromagnet in 158 of 184, missed measured ordered moments by 0.3 μB on average, and gave an order to 10 of 11 that really have none."}, "notes": ["The moments are spins alone, and a site's is that within a sphere whose radius is about 0.4 of its atom's shortest bond.", "A label such as O4 counts that element's sites, in the structure's order.", "The values with spin–orbit coupling rest on a further run, with no atom moved and the spins started along c. All the others leave it out.", "Nearly all the compounds of Po from which the hull is built are copies of like elements' compounds, so a missing competing phase is likelier than usual.", "Without spin–orbit coupling, the gap in r²SCAN+U of a compound of Pb, Bi or Po can be far wider than the real one, as it is in PbTe and Bi₂Te₃.", "With spin–orbit coupling a gap in r²SCAN+U is usually too narrow, so it needn't be nearer the real one than the gap without."], "caution": "Some of these results are doubtful; see the notes after them.", "structure": {"cell": {"a": 5.33, "b": 7.92, "c": 8.118, "alpha": 62.09, "beta": 72.74, "gamma": 83.72}, "sites": [["Gd", "2i", 0.0631, 0.2556, 0.5192], ["Co", "1a", 0, 0, 0], ["Po", "2i", 0.5132, 0.7322, 0.1368], ["S", "2i", 0.2574, 0.751, 0.7556], ["O", "2i", 0.1507, 0.5834, 0.7602], ["O", "2i", 0.1385, 0.7616, 0.9396], ["O", "2i", 0.1868, 0.9198, 0.5917], ["O", "2i", 0.2632, 0.9407, 0.1544], ["O", "2i", 0.2487, 0.5586, 0.3846], ["O", "2i", 0.2616, 0.1911, 0.7501], ["O", "2i", 0.456, 0.2631, 0.2725]], "relaxed_in": "r²SCAN+U (U = 2.3 eV on Co)", "starting_structure": "a guess, made by putting other elements into another crystal's structure, with its cell estimated from like compounds, by learned potentials and a fit to DFT's volumes"}, "values": {"magnetic_order": "ferrimagnetic", "kind_of_order_is_decided_in_this_method": false, "net_moment_μB_per_formula_unit": 3.0, "magnetisation_T": 0.12, "site_moments_μB": {"Gd": [6.85, -6.85], "Co": 2.58, "O4": 0.04, "O6": 0.04}, "with_spin_orbit": {"sizes_of_spin_moments_μB": {"Gd": 6.82, "Co": 2.57}, "net_spin_moment_μB_per_formula_unit": 3.0}, "without_it_on_the_same_k_points": {"sizes_of_spin_moments_μB": {"Gd": 6.85, "Co": 2.58}, "net_spin_moment_μB_per_formula_unit": 3.0}, "list_of_orders": [{"order": "spins opposed in all of the Co–Co pairs at 5.33 Å, all of the Gd–Gd pairs at 3.74 Å and none at 4.34 Å", "energy_meV_per_magnetic_atom": -0.9}, {"order": "spins opposed in all of the Co–Co pairs at 5.33 Å, all of the Gd–Gd pairs at 3.74 Å and all at 4.34 Å", "energy_meV_per_magnetic_atom": -0.8}, {"order": "spins opposed in all of the Co–Co pairs at 5.33 Å, none of the Gd–Gd pairs at 3.74 Å and none at 4.34 Å", "energy_meV_per_magnetic_atom": -0.7}, {"order": "the ground state's order (spins opposed in none of the Co–Co pairs at 5.33 Å, all of the Gd–Gd pairs at 3.74 Å and all at 4.34 Å)", "energy_meV_per_magnetic_atom": -0.2}, {"order": "parallel spins", "energy_meV_per_magnetic_atom": 0}, {"order": "Co opposed to Gd", "energy_meV_per_magnetic_atom": 0.1}]}, "ground_state": {"method": "r²SCAN+U", "program": "dft", "energy_above_hull_meV_per_atom": 0}, "notes_on_the_results": {"notes": ["By their coarse meshes of k-points, the list's energies can be several meV off.", "The magnetic order is undecided, since the lowest states are too close to rank with confidence. One of them has opposed spins and no net moment, and the values are for another. Gd spins are opposed in all of the Gd–Gd pairs at 3.74 Å and in all at 4.34 Å.", "No state is clearly lower than this one, of those found from 17 collinear starts. The list's distances and energies, per Gd or Co atom, are from rougher runs with fewer k-points, on the structure relaxed from parallel spins. With the full k-points, and relaxed only where that promised a gain, this state lies 0.2 meV per Gd or Co atom below parallel spins. Relaxing this order promised next to no gain, so its structure is the one to which the parallel start relaxed. The gap depends on the order: in r²SCAN+U and on the same k-points, another state, with opposed spins and no net moment, has a gap that is 0.18 eV wider. The list leaves out further states, from −0.5 up.", "The electrons with a U may settle in several states, and this is the lowest that a search found in this cell."]}}